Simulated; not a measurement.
{"formula": "Ba3AlO5", "space_group": "I4/mcm", "property": "band gap", "method": {"name": "HSE06, without phonons or spin–orbit coupling", "program": "The DFT code, with its own PAW data", "known_error": "We have no test on such magnets, and in our tests on 44 magnetic insulators of 3d metals HSE06 missed the measured gap by 0.7 eV on average."}, "notes": ["The remaining notes are on the crystal's structure and ground state.", "Without a U, r²SCAN can turn an insulating oxide or halide with moments into a metal.", "r²SCAN can give a metal moments that are too large, or that the real one lacks, and can choose the wrong order."], "structure": {"cell": {"a": 7.229, "c": 11.661}, "sites": [["Ba", "4a", 0, 0, 0.25], ["Ba", "8h", 0.177, 0.677, 0], ["Al", "4b", 0, 0.5, 0.25], ["O", "4c", 0, 0, 0], ["O", "16l", 0.1345, 0.6345, 0.3449]], "relaxed_in": "r²SCAN", "starting_structure": "a calculated one from the Alexandria database"}, "values": {"band_gap_eV": 0.22, "gap_type": null, "least_direct_gap_eV": null, "sizes_of_the_largest_moments_within_atomic_spheres_μB": {"O": 0.84}}, "ground_state": {"method": "r²SCAN", "program": "dft", "energy_above_hull_meV_per_atom": 55, "band_gap_eV": 0.0, "magnetic_order": "ferromagnetic"}, "notes_on_the_results": {"notes": ["By itself the majority spin has a gap of 5.53 eV, and the minority spin one of 0.22.", "The band edges were sought over the whole zone, but the least direct gap wasn't.", "HSE06's state is the lowest that the DFT code found in a search among other orbitals, spin states and valences, in the ground state's cell and magnetic order.", "It lies 16 meV per atom below the state that HSE06 reaches without a search, which has no gap.", "Its electrons have less symmetry than the structure, which wasn't relaxed in that state.", "A distortion would probably widen the gap.", "The search can miss a lower state, and doesn't try orders of the charges or orbitals that need a larger cell.", "The gap is from a k-mesh of 75 points, and changes by under 1% on one of 196."]}, "run_times": {"this_property": ["HSE06 single point (18 atoms, 75 k-points, spin-polarised): 1.7 min on 16 vCPUs (Intel Xeon).", "HSE06 search for a lower state of the electrons (18 atoms, 75 k-points, spin-polarised): 63 min on 16 vCPUs (Intel Xeon).", "HSE06 single point with a search for the band edges (18 atoms, 75 k-points, spin-polarised): 14 min on 16 vCPUs (Intel Xeon).", "HSE06 single point with a search for the band edges, on a denser k-mesh (18 atoms, 196 k-points, spin-polarised): 31 min on 16 vCPUs (Intel Xeon).", "Together these used 29 vCPU-hours."]}}